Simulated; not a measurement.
{"formula": "YMg2In", "space_group": "P4/mmm", "property": "Bader charges", "method": {"name": "r²SCAN, with Bader's analysis of the density", "program": "our DFT code", "known_error": "In our tests on over 100 crystals, our DFT code's and VASP's mean charges of an element differed by 0.01 e in the median, and by about 0.3 e at most, in perchlorates, where our DFT code's match a calculation with all the electrons."}, "notes": ["A Bader charge is not an oxidation state: in a salt it's usually smaller, and in an alloy it also counts how the atoms share the space.", "Our own script averages the atoms' charges, and gives any maximum of the density on a bond between two like atoms of a non-metal or metalloid to those atoms.", "Electrons between the atoms, as in an electride, count as an atom's unless the density has a maximum there."], "values": {"mean_charges_e": {"Y": 1.27, "Mg": 0.58, "In": -2.43}, "mean_basin_volumes_Å3": {"Y": 19.5, "Mg": 16.2, "In": 45.5}}, "structure": {"cell": {"a": 4.516, "c": 4.773}, "sites": [["Y", "1a", 0, 0, 0], ["Mg", "2e", 0, 0.5, 0.5], ["In", "1c", 0.5, 0.5, 0]], "relaxed_in": "r²SCAN", "starting_structure": "a calculated one from the Alexandria database"}, "ground_state": {"method": "r²SCAN", "program": "our DFT code", "energy_above_hull_meV_per_atom": 44, "magnetic_order": "none"}, "notes_on_the_results": {"notes": ["The remaining notes are on the crystal's structure and ground state.", "The crystal's relaxation began in space group Pmmm with 4 atoms in the primitive cell, and ended within 0.03 Å of the higher symmetry of space group P4/mmm."]}, "run_times": {"this_property": ["Our DFT code, r²SCAN single point with Bader charges (4 atoms, 2,178 k-points): 19 s on 4 vCPUs (AMD EPYC)."]}}